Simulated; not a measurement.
{"series": "A molecule breaks one of a surface atom's bonds (the etchant: HF; the surface: amorphous Si₃N₄ with 4.3 NH₂ and 4.3 NH per nm²; the site: 3; the bond: to *N (a back bond); the atom's end groups: (NH₂); the atom's bonds to the solid: 3)", "what_changes": "the proton's relay", "about": "These values are gathered from the members' own records, and the series may have further members that aren't given here. A pair of members is compared in the methods that have both. The methods disagree on it if two put it in opposite orders, each by more than any stated margin, and it's otherwise too close to tell if one is within that margin. Signs are counted likewise. A percentage is null where the mean size is within the margin. Agreement between methods doesn't show that they're right.", "quantities": [{"quantity": "the barrier from the lowest earlier minimum on the surface to the saddle, in eV", "methods_and_checks": ["Plane-wave PAW DFT on slabs in VASP 6.6.1, with no zero-point terms. A learned potential proposed the structures, r²SCAN+rVV10 converged them, and any other method is a single point on those. Where 17 saddles from the same search were set against experiments, mostly for small molecules on silicon and metals, r²SCAN+rVV10's energy from the gas was off by 0.38 eV on average (70% of their mean size), and too low in 16. Against seven measured activation energies of eliminations from silanes, halodisilanes and germanes in the gas, r²SCAN+rVV10 with zero-point terms was off by 0.18 eV on average (8%), and missed our mark on the changes between like reactions (0.28 eV off, or about 100% of their mean size). On those molecules ωB97M-V (7%) and CCSD(T) (5%) met our marks. The highest step of one atom's removal didn't predict the measured activation energies of eight whole etches of Si and SiO₂, and missed our mark. Three of those, all by halogens or their atoms, had a stage for which no path to a stable product was found, and the other five were off by 0.8 eV on average (about 80%). These checks, and any counts of repeated searches, are from calculations in our DFT code, another code. The quickest 26 of 28 steps that were searched afresh in both codes had the same sort of outcome, though in one a search found only a part of the path. Their r²SCAN+rVV10 barriers and other energies differed by a mean 0.018 eV (under 2%), and by at most 0.05 eV but for two reaction energies (0.13 and 0.28 eV), whose searches probably found different products. The other 2 weren't compared. RPBE has no dispersion term, so can put a state that dispersion binds, as it does a large adsorbed molecule, far too high. The methods' agreement is therefore also counted without it."], "members": [{"member": "HF", "note": "No path was found."}, {"member": "H₂O", "note": "Its own record lists a doubt. In its adsorbed complex a proton is shared or has passed to a base. A proton is held on the way by the surface's own N, so the surface helps this path as a base or a relay would. The relay gives its proton to the NH₂ on the reacting atom itself, which delivers it at the highest saddle, without the relay. Between the saddles that group turns and the water moves by 4 Å, which wasn't followed. ", "r²SCAN+rVV10": 1.43, "HSE06-D3(BJ)": 1.48, "rev-vdW-DF2": 1.53, "RPBE": 1.58}, {"member": "NH₃", "note": "Its own record lists a doubt. Its adsorbed state has a molecule bonded to another atom than the reacting one, and a rise from there includes any release of that. A proton is held on the way by the surface's own N, so the surface helps this path as a base or a relay would. The relay gives its proton to the NH₂ on the reacting atom itself, which passes another back to the F, so in intermediate 1 the acid is whole again. The saddles are then those of the step with no relay, by way of that NH₂, with the ammonia only bound beside them. Between them that group turns and the ammonia moves by 4 Å, which wasn't followed. ", "r²SCAN+rVV10": 1.45, "HSE06-D3(BJ)": 1.5, "rev-vdW-DF2": 1.57, "RPBE": 1.55}, {"member": "a group of the surface", "note": "Only a later part of the step has a saddle."}, {"member": "none", "note": "Its own record lists a doubt. A proton is held on the way by the surface's own N, so the surface helps this path as a base or a relay would. The proton goes by way of the NH₂ on the reacting atom itself. ", "r²SCAN+rVV10": 1.31, "HSE06-D3(BJ)": 1.38, "rev-vdW-DF2": 1.37, "RPBE": 1.53}], "agreement": {"margin": 0.03, "all methods but RPBE": {"on_each_member's_sign": {"agree": 3, "disagree": 0}, "on_each_pair's_order": {"agree": 2, "disagree": 0, "too_close_to_tell": 1}}, "all methods": {"on_each_member's_sign": {"agree": 3, "disagree": 0}, "on_each_pair's_order": {"agree": 1, "disagree": 0, "too_close_to_tell": 2}}, "HSE06-D3(BJ) against r²SCAN+rVV10": {"on_each_member's_sign": {"agree": 3, "disagree": 0}, "on_each_pair's_order": {"agree": 2, "disagree": 0, "too_close_to_tell": 1}, "mean_difference": 0.0567, "mean_absolute_difference_as_percent_of_the_mean_size": 4.1, "mean_absolute_difference_in_changes_between_members_as_percent_of_their_mean_size": 14.3}, "rev-vdW-DF2 against r²SCAN+rVV10": {"on_each_member's_sign": {"agree": 3, "disagree": 0}, "on_each_pair's_order": {"agree": 2, "disagree": 0, "too_close_to_tell": 1}, "mean_difference": 0.0933, "mean_absolute_difference_as_percent_of_the_mean_size": 6.7, "mean_absolute_difference_in_changes_between_members_as_percent_of_their_mean_size": 42.9}, "RPBE against r²SCAN+rVV10": {"on_each_member's_sign": {"agree": 3, "disagree": 0}, "on_each_pair's_order": {"agree": 1, "disagree": 0, "too_close_to_tell": 2}, "mean_difference": 0.157, "mean_absolute_difference_as_percent_of_the_mean_size": 11.2, "mean_absolute_difference_in_changes_between_members_as_percent_of_their_mean_size": 85.7}}}, {"quantity": "the largest rise on the whole way from the reactants to the products, any desorption included, in eV", "methods_and_checks": ["Plane-wave PAW DFT on slabs in VASP 6.6.1, with no zero-point terms. A learned potential proposed the structures, r²SCAN+rVV10 converged them, and any other method is a single point on those. Where 17 saddles from the same search were set against experiments, mostly for small molecules on silicon and metals, r²SCAN+rVV10's energy from the gas was off by 0.38 eV on average (70% of their mean size), and too low in 16. Against seven measured activation energies of eliminations from silanes, halodisilanes and germanes in the gas, r²SCAN+rVV10 with zero-point terms was off by 0.18 eV on average (8%), and missed our mark on the changes between like reactions (0.28 eV off, or about 100% of their mean size). On those molecules ωB97M-V (7%) and CCSD(T) (5%) met our marks. The highest step of one atom's removal didn't predict the measured activation energies of eight whole etches of Si and SiO₂, and missed our mark. Three of those, all by halogens or their atoms, had a stage for which no path to a stable product was found, and the other five were off by 0.8 eV on average (about 80%). These checks, and any counts of repeated searches, are from calculations in our DFT code, another code. The quickest 26 of 28 steps that were searched afresh in both codes had the same sort of outcome, though in one a search found only a part of the path. Their r²SCAN+rVV10 barriers and other energies differed by a mean 0.018 eV (under 2%), and by at most 0.05 eV but for two reaction energies (0.13 and 0.28 eV), whose searches probably found different products. The other 2 weren't compared. RPBE has no dispersion term, so can put a state that dispersion binds, as it does a large adsorbed molecule, far too high. The methods' agreement is therefore also counted without it."], "members": [{"member": "HF", "note": "No path was found."}, {"member": "H₂O", "note": "Its own record lists a doubt. In its adsorbed complex a proton is shared or has passed to a base. A proton is held on the way by the surface's own N, so the surface helps this path as a base or a relay would. The relay gives its proton to the NH₂ on the reacting atom itself, which delivers it at the highest saddle, without the relay. Between the saddles that group turns and the water moves by 4 Å, which wasn't followed. ", "r²SCAN+rVV10": 1.43, "HSE06-D3(BJ)": 1.48, "rev-vdW-DF2": 1.53, "RPBE": 1.58}, {"member": "NH₃", "note": "Its own record lists a doubt. Its adsorbed state has a molecule bonded to another atom than the reacting one, and a rise from there includes any release of that. A proton is held on the way by the surface's own N, so the surface helps this path as a base or a relay would. The relay gives its proton to the NH₂ on the reacting atom itself, which passes another back to the F, so in intermediate 1 the acid is whole again. The saddles are then those of the step with no relay, by way of that NH₂, with the ammonia only bound beside them. Between them that group turns and the ammonia moves by 4 Å, which wasn't followed. ", "r²SCAN+rVV10": 1.45, "HSE06-D3(BJ)": 1.5, "rev-vdW-DF2": 1.57, "RPBE": 1.55}, {"member": "a group of the surface", "note": "Only a later part of the step has a saddle."}, {"member": "none", "note": "Its own record lists a doubt. A proton is held on the way by the surface's own N, so the surface helps this path as a base or a relay would. The proton goes by way of the NH₂ on the reacting atom itself. ", "r²SCAN+rVV10": 1.31, "HSE06-D3(BJ)": 1.38, "rev-vdW-DF2": 1.37, "RPBE": 1.53}], "agreement": {"margin": 0.03, "all methods but RPBE": {"on_each_member's_sign": {"agree": 3, "disagree": 0}, "on_each_pair's_order": {"agree": 2, "disagree": 0, "too_close_to_tell": 1}}, "all methods": {"on_each_member's_sign": {"agree": 3, "disagree": 0}, "on_each_pair's_order": {"agree": 1, "disagree": 0, "too_close_to_tell": 2}}, "HSE06-D3(BJ) against r²SCAN+rVV10": {"on_each_member's_sign": {"agree": 3, "disagree": 0}, "on_each_pair's_order": {"agree": 2, "disagree": 0, "too_close_to_tell": 1}, "mean_difference": 0.0567, "mean_absolute_difference_as_percent_of_the_mean_size": 4.1, "mean_absolute_difference_in_changes_between_members_as_percent_of_their_mean_size": 14.3}, "rev-vdW-DF2 against r²SCAN+rVV10": {"on_each_member's_sign": {"agree": 3, "disagree": 0}, "on_each_pair's_order": {"agree": 2, "disagree": 0, "too_close_to_tell": 1}, "mean_difference": 0.0933, "mean_absolute_difference_as_percent_of_the_mean_size": 6.7, "mean_absolute_difference_in_changes_between_members_as_percent_of_their_mean_size": 42.9}, "RPBE against r²SCAN+rVV10": {"on_each_member's_sign": {"agree": 3, "disagree": 0}, "on_each_pair's_order": {"agree": 1, "disagree": 0, "too_close_to_tell": 2}, "mean_difference": 0.157, "mean_absolute_difference_as_percent_of_the_mean_size": 11.2, "mean_absolute_difference_in_changes_between_members_as_percent_of_their_mean_size": 85.7}}}, {"quantity": "the saddle's energy from the gas, in eV", "methods_and_checks": ["Plane-wave PAW DFT on slabs in VASP 6.6.1, with no zero-point terms. A learned potential proposed the structures, r²SCAN+rVV10 converged them, and any other method is a single point on those. Where 17 saddles from the same search were set against experiments, mostly for small molecules on silicon and metals, r²SCAN+rVV10's energy from the gas was off by 0.38 eV on average (70% of their mean size), and too low in 16. Against seven measured activation energies of eliminations from silanes, halodisilanes and germanes in the gas, r²SCAN+rVV10 with zero-point terms was off by 0.18 eV on average (8%), and missed our mark on the changes between like reactions (0.28 eV off, or about 100% of their mean size). On those molecules ωB97M-V (7%) and CCSD(T) (5%) met our marks. The highest step of one atom's removal didn't predict the measured activation energies of eight whole etches of Si and SiO₂, and missed our mark. Three of those, all by halogens or their atoms, had a stage for which no path to a stable product was found, and the other five were off by 0.8 eV on average (about 80%). These checks, and any counts of repeated searches, are from calculations in our DFT code, another code. The quickest 26 of 28 steps that were searched afresh in both codes had the same sort of outcome, though in one a search found only a part of the path. Their r²SCAN+rVV10 barriers and other energies differed by a mean 0.018 eV (under 2%), and by at most 0.05 eV but for two reaction energies (0.13 and 0.28 eV), whose searches probably found different products. The other 2 weren't compared. RPBE has no dispersion term, so can put a state that dispersion binds, as it does a large adsorbed molecule, far too high. The methods' agreement is therefore also counted without it."], "members": [{"member": "HF", "note": "No path was found."}, {"member": "H₂O", "note": "Its own record lists a doubt. In its adsorbed complex a proton is shared or has passed to a base. A proton is held on the way by the surface's own N, so the surface helps this path as a base or a relay would. The relay gives its proton to the NH₂ on the reacting atom itself, which delivers it at the highest saddle, without the relay. Between the saddles that group turns and the water moves by 4 Å, which wasn't followed. ", "r²SCAN+rVV10": -0.23, "HSE06-D3(BJ)": -0.06, "rev-vdW-DF2": -0.04, "RPBE": 0.73}, {"member": "NH₃", "note": "Its own record lists a doubt. Its adsorbed state has a molecule bonded to another atom than the reacting one, and a rise from there includes any release of that. A proton is held on the way by the surface's own N, so the surface helps this path as a base or a relay would. The relay gives its proton to the NH₂ on the reacting atom itself, which passes another back to the F, so in intermediate 1 the acid is whole again. The saddles are then those of the step with no relay, by way of that NH₂, with the ammonia only bound beside them. Between them that group turns and the ammonia moves by 4 Å, which wasn't followed. ", "r²SCAN+rVV10": -0.24, "HSE06-D3(BJ)": -0.09, "rev-vdW-DF2": -0.05, "RPBE": 0.82}, {"member": "a group of the surface", "note": "Only a later part of the step has a saddle."}, {"member": "none", "note": "Its own record lists a doubt. A proton is held on the way by the surface's own N, so the surface helps this path as a base or a relay would. The proton goes by way of the NH₂ on the reacting atom itself. ", "r²SCAN+rVV10": 0.3, "HSE06-D3(BJ)": 0.44, "rev-vdW-DF2": 0.4, "RPBE": 0.88}], "agreement": {"margin": 0.03, "all methods but RPBE": {"on_each_member's_sign": {"agree": 3, "disagree": 0}, "on_each_pair's_order": {"agree": 2, "disagree": 0, "too_close_to_tell": 1}}, "all methods": {"on_each_member's_sign": {"agree": 1, "disagree": 2}, "on_each_pair's_order": {"agree": 2, "disagree": 0, "too_close_to_tell": 1}}, "HSE06-D3(BJ) against r²SCAN+rVV10": {"on_each_member's_sign": {"agree": 3, "disagree": 0}, "on_each_pair's_order": {"agree": 2, "disagree": 0, "too_close_to_tell": 1}, "mean_difference": 0.153, "mean_absolute_difference_as_percent_of_the_mean_size": 59.7, "mean_absolute_difference_in_changes_between_members_as_percent_of_their_mean_size": 5.6}, "rev-vdW-DF2 against r²SCAN+rVV10": {"on_each_member's_sign": {"agree": 3, "disagree": 0}, "on_each_pair's_order": {"agree": 2, "disagree": 0, "too_close_to_tell": 1}, "mean_difference": 0.16, "mean_absolute_difference_as_percent_of_the_mean_size": 62.3, "mean_absolute_difference_in_changes_between_members_as_percent_of_their_mean_size": 16.7}, "RPBE against r²SCAN+rVV10": {"on_each_member's_sign": {"agree": 1, "disagree": 2}, "on_each_pair's_order": {"agree": 2, "disagree": 0, "too_close_to_tell": 1}, "mean_difference": 0.867, "mean_absolute_difference_as_percent_of_the_mean_size": 337.7, "mean_absolute_difference_in_changes_between_members_as_percent_of_their_mean_size": 88.9}}}, {"quantity": "the reaction energy, in eV", "methods_and_checks": ["Plane-wave PAW DFT on slabs in VASP 6.6.1, with no zero-point terms. A learned potential proposed the structures, r²SCAN+rVV10 converged them, and any other method is a single point on those. Where 17 saddles from the same search were set against experiments, mostly for small molecules on silicon and metals, r²SCAN+rVV10's energy from the gas was off by 0.38 eV on average (70% of their mean size), and too low in 16. Against seven measured activation energies of eliminations from silanes, halodisilanes and germanes in the gas, r²SCAN+rVV10 with zero-point terms was off by 0.18 eV on average (8%), and missed our mark on the changes between like reactions (0.28 eV off, or about 100% of their mean size). On those molecules ωB97M-V (7%) and CCSD(T) (5%) met our marks. The highest step of one atom's removal didn't predict the measured activation energies of eight whole etches of Si and SiO₂, and missed our mark. Three of those, all by halogens or their atoms, had a stage for which no path to a stable product was found, and the other five were off by 0.8 eV on average (about 80%). These checks, and any counts of repeated searches, are from calculations in our DFT code, another code. The quickest 26 of 28 steps that were searched afresh in both codes had the same sort of outcome, though in one a search found only a part of the path. Their r²SCAN+rVV10 barriers and other energies differed by a mean 0.018 eV (under 2%), and by at most 0.05 eV but for two reaction energies (0.13 and 0.28 eV), whose searches probably found different products. The other 2 weren't compared. RPBE has no dispersion term, so can put a state that dispersion binds, as it does a large adsorbed molecule, far too high. The methods' agreement is therefore also counted without it. A relay comes back unchanged, so it can't change this energy. Any differences here only show which forms of the surface and the product each case's search found."], "members": [{"member": "HF", "note": "Its own record lists a doubt.", "r²SCAN+rVV10": -1.23, "HSE06-D3(BJ)": -1.05, "rev-vdW-DF2": -1.04, "RPBE": -0.61}, {"member": "H₂O", "note": "Its own record lists a doubt. In its adsorbed complex a proton is shared or has passed to a base.", "r²SCAN+rVV10": -1.29, "HSE06-D3(BJ)": -1.12, "rev-vdW-DF2": -1.09, "RPBE": -0.64}, {"member": "NH₃", "note": "Its own record lists a doubt. Its adsorbed state has a molecule bonded to another atom than the reacting one, and a rise from there includes any release of that.", "r²SCAN+rVV10": -1.29, "HSE06-D3(BJ)": -1.12, "rev-vdW-DF2": -1.1, "RPBE": -0.64}, {"member": "a group of the surface", "note": "Its own record lists a doubt. It's to the lowest product found. The path's own is -1.22 eV in r²SCAN+rVV10.", "r²SCAN+rVV10": -1.29, "HSE06-D3(BJ)": -1.11, "rev-vdW-DF2": -1.09, "RPBE": -0.64}, {"member": "none", "note": "Its own record lists a doubt.", "r²SCAN+rVV10": -1.29, "HSE06-D3(BJ)": -1.12, "rev-vdW-DF2": -1.09, "RPBE": -0.64}], "agreement": {"margin": 0.03, "all methods but RPBE": {"on_each_member's_sign": {"agree": 5, "disagree": 0}, "on_each_pair's_order": {"agree": 4, "disagree": 0, "too_close_to_tell": 6}}, "all methods": {"on_each_member's_sign": {"agree": 5, "disagree": 0}, "on_each_pair's_order": {"agree": 0, "disagree": 0, "too_close_to_tell": 10}}, "HSE06-D3(BJ) against r²SCAN+rVV10": {"on_each_member's_sign": {"agree": 5, "disagree": 0}, "on_each_pair's_order": {"agree": 4, "disagree": 0, "too_close_to_tell": 6}, "mean_difference": 0.174, "mean_absolute_difference_as_percent_of_the_mean_size": 13.6, "mean_absolute_difference_in_changes_between_members_as_percent_of_their_mean_size": null}, "rev-vdW-DF2 against r²SCAN+rVV10": {"on_each_member's_sign": {"agree": 5, "disagree": 0}, "on_each_pair's_order": {"agree": 4, "disagree": 0, "too_close_to_tell": 6}, "mean_difference": 0.196, "mean_absolute_difference_as_percent_of_the_mean_size": 15.3, "mean_absolute_difference_in_changes_between_members_as_percent_of_their_mean_size": null}, "RPBE against r²SCAN+rVV10": {"on_each_member's_sign": {"agree": 5, "disagree": 0}, "on_each_pair's_order": {"agree": 0, "disagree": 0, "too_close_to_tell": 10}, "mean_difference": 0.644, "mean_absolute_difference_as_percent_of_the_mean_size": 50.4, "mean_absolute_difference_in_changes_between_members_as_percent_of_their_mean_size": null}}}, {"quantity": "the adsorption energy, in eV", "methods_and_checks": ["Plane-wave PAW DFT on slabs in VASP 6.6.1, with no zero-point terms. A learned potential proposed the structures, r²SCAN+rVV10 converged them, and any other method is a single point on those. Where 17 saddles from the same search were set against experiments, mostly for small molecules on silicon and metals, r²SCAN+rVV10's energy from the gas was off by 0.38 eV on average (70% of their mean size), and too low in 16. Against seven measured activation energies of eliminations from silanes, halodisilanes and germanes in the gas, r²SCAN+rVV10 with zero-point terms was off by 0.18 eV on average (8%), and missed our mark on the changes between like reactions (0.28 eV off, or about 100% of their mean size). On those molecules ωB97M-V (7%) and CCSD(T) (5%) met our marks. The highest step of one atom's removal didn't predict the measured activation energies of eight whole etches of Si and SiO₂, and missed our mark. Three of those, all by halogens or their atoms, had a stage for which no path to a stable product was found, and the other five were off by 0.8 eV on average (about 80%). These checks, and any counts of repeated searches, are from calculations in our DFT code, another code. The quickest 26 of 28 steps that were searched afresh in both codes had the same sort of outcome, though in one a search found only a part of the path. Their r²SCAN+rVV10 barriers and other energies differed by a mean 0.018 eV (under 2%), and by at most 0.05 eV but for two reaction energies (0.13 and 0.28 eV), whose searches probably found different products. The other 2 weren't compared. RPBE has no dispersion term, so can put a state that dispersion binds, as it does a large adsorbed molecule, far too high. The methods' agreement is therefore also counted without it."], "members": [{"member": "H₂O", "note": "Its own record lists a doubt. In its adsorbed complex a proton is shared or has passed to a base.", "r²SCAN+rVV10": -1.65, "HSE06-D3(BJ)": -1.54, "rev-vdW-DF2": -1.58, "RPBE": -0.86}, {"member": "NH₃", "note": "Its own record lists a doubt. Its adsorbed state has a molecule bonded to another atom than the reacting one, and a rise from there includes any release of that.", "r²SCAN+rVV10": -1.69, "HSE06-D3(BJ)": -1.59, "rev-vdW-DF2": -1.62, "RPBE": -0.73}, {"member": "a group of the surface", "note": "Its own record lists a doubt. Its path starts with one bond already parted, for which no saddle was located.", "r²SCAN+rVV10": -1.01, "HSE06-D3(BJ)": -0.94, "rev-vdW-DF2": -0.97, "RPBE": -0.64}, {"member": "none", "note": "Its own record lists a doubt.", "r²SCAN+rVV10": -1.01, "HSE06-D3(BJ)": -0.94, "rev-vdW-DF2": -0.97, "RPBE": -0.64}], "agreement": {"margin": 0.03, "all methods but RPBE": {"on_each_member's_sign": {"agree": 4, "disagree": 0}, "on_each_pair's_order": {"agree": 5, "disagree": 0, "too_close_to_tell": 1}}, "all methods": {"on_each_member's_sign": {"agree": 4, "disagree": 0}, "on_each_pair's_order": {"agree": 4, "disagree": 1, "too_close_to_tell": 1}}, "HSE06-D3(BJ) against r²SCAN+rVV10": {"on_each_member's_sign": {"agree": 4, "disagree": 0}, "on_each_pair's_order": {"agree": 5, "disagree": 0, "too_close_to_tell": 1}, "mean_difference": 0.0875, "mean_absolute_difference_as_percent_of_the_mean_size": 6.5, "mean_absolute_difference_in_changes_between_members_as_percent_of_their_mean_size": 5.6}, "rev-vdW-DF2 against r²SCAN+rVV10": {"on_each_member's_sign": {"agree": 4, "disagree": 0}, "on_each_pair's_order": {"agree": 5, "disagree": 0, "too_close_to_tell": 1}, "mean_difference": 0.055, "mean_absolute_difference_as_percent_of_the_mean_size": 4.1, "mean_absolute_difference_in_changes_between_members_as_percent_of_their_mean_size": 4.5}, "RPBE against r²SCAN+rVV10": {"on_each_member's_sign": {"agree": 4, "disagree": 0}, "on_each_pair's_order": {"agree": 4, "disagree": 1, "too_close_to_tell": 1}, "mean_difference": 0.622, "mean_absolute_difference_as_percent_of_the_mean_size": 46.5, "mean_absolute_difference_in_changes_between_members_as_percent_of_their_mean_size": 81.7}}}]}